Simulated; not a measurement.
{"film": "amorphous In–Ga–Zn oxide (In:Ga:Zn = 4:1:1)", "defect": "an oxygen vacancy", "method": "Plane-wave PAW DFT in VASP 6.6.1, with the potentials In_d, Ga_d_GW, Zn, O and H, at 450 eV, in a periodic amorphous cell of about 72 metal atoms, made self-consistent at the one k-point (¼, ¼, ¼). Each run begins with a rough one in PBEsol, which in a charged cell gives a BRMIX warning, as it starts from neutral atoms. Every run is a single point at a structure that r²SCAN relaxed in our DFT code, in a cell that a learned potential had quenched. A defect's structure is a minimum from a search about one site. It needn't be the lowest there, nor its charge the stable one. The cell has one defect for about 100 O, and a uniform background cancels any charge. Its O are matched to the perfect film's by the least movement, which also names any vacant site, and a distance from the defect is from the nearest of that site and its H. The O K edge is the absorption of X-rays by one O's 1s electron, in the dipole approximation, as the mean of three polarisations. The cell is made self-consistent, without spin, with a whole 1s electron or half of one taken from that O and from the cell, in the meta-GGA r²SCAN or LAK. With that density held, the empty levels are found at four special k-points. A line's energy is its level, plus the cost in total energy of the whole hole in the same functional, plus one constant for each method, which puts crystalline ZnO's highest peak at 537.6 eV, the median of seven published spectra, which span 1.1 eV. Lines are Gaussians, 1 eV wide at half height, and there are no vibrations or excitations of a second electron. Everything is for 528 to 548 eV. The edge is where the cross-section first reaches 0.25 Mb, the mean energy is weighted by it, and a peak is a maximum that stands out by 3% of the highest. An initial-state shift is the depth of r²SCAN's 1s level with no hole, less the mean in the perfect cell. For that, the levels of the half of the atoms that lie furthest from the defect are aligned with the perfect cell's. The O is the hydroxyl's, or at a vacancy the one within 4 Å whose level the vacancy changes most, up or down. It's compared with the O at the same site of the perfect film. A film's spectrum would be the mean over all its O. In, Ga and Zn count as bonded to O within 2.65, 2.35 and 2.5 Å, and to H within 2.45, 2.2 and 2.25, and H to O within 1.3.", "film's_making": "The film is modelled by 7 cubic, periodic and stoichiometric cells of 174 atoms, with no surface and no hydrogen of their own. A learned potential cooled each from a melt, at 10 K/ps from 1,900 to 700 K, at no pressure. 1 more of this film's cells was dropped for beginning to crystallise. r²SCAN relaxed the cells to zero pressure, though a cube keeps a shear stress of about 1 GPa, and aged them: it put a vacancy (neutral, and +2) or a proton at each O, or a hydride beside each metal atom, relaxed, undid that and relaxed again, and kept any form that was over 0.04 eV lower with no O–O or metal–metal bond. A wider search can still find lower ones. A sputtered or ALD film isn't made so, and its structure may differ.", "known_errors": "At three sites in r²SCAN with a whole hole, a 3×3×3 mesh in place of the four k-points changed the cross-section by 1% on average, and moved the edge and peaks by at most 0.1 eV, though a faint peak can come or go. No larger cell was tried, and no second code has repeated a spectrum.", "lab_check": "Six measured peaks of crystalline β-Ga₂O₃, In₂O₃ and Mg(OH)₂ were compared with our nearest ones. On the scale that we had fixed beforehand, from the highest peaks of ZnO and MgO, r²SCAN's with a whole hole were 1.0 eV off on average, or 30% of the peaks' spacing, which misses our bar of 15%. That matched different peaks of MgO, so after seeing the spectra we set the scale here on ZnO alone. On it the miss is 0.5 eV (15%) with a whole hole in either functional, which is no fresh test. Half a hole does as well on the oxides, but gives no separate first peak in the hydroxide. The heights weren't checked, and we found no measured spectrum of a film like these or of a defect.", "series": "O K edges: oxygen vacancies in amorphous In–Ga–Zn oxide (In:Ga:Zn = 4:1:1)", "cell": {"name": "cell 4, site 168", "atoms_with_no_defect": "In48 Ga12 Zn12 O102", "side_Å": 13.05, "film's_density_g/cm³": 6.37}, "charge": "0", "metals_about_the_vacant_site_in_the_perfect_film": "In2GaZn", "atoms_within_4_Å_of_the_defect_or_described_below,_by_their_numbers_in_this_cell,_xyz_in_Å": "the vacant site: 0.00 0.00 0.00; Ga 50: 1.20 -0.54 -0.15; In 0: 0.21 1.86 0.80; O 168: 0.54 -1.59 1.27; In 38: -1.33 -1.91 0.49; Zn 70: -0.66 -0.39 -2.40; O 96: 1.34 -1.34 -1.87; O 126: -1.38 2.39 -0.57; O 72: 2.93 0.11 0.15; O 120: -1.27 -2.11 -1.63; O 136: 0.15 1.21 -2.90; O 139: -3.04 -0.83 -0.02; O 146: 1.28 1.61 2.71; O 171: 1.55 3.04 -0.55; In 42: -3.13 1.33 -0.87; In 2: 0.61 -0.95 3.43; Zn 60: 2.92 0.78 2.19; O 121: -2.70 0.16 -2.63; In 21: 3.14 1.80 -1.14; In 40: -0.10 3.14 -2.16; O 163: -1.51 -0.76 3.48", "about_this_form": ["In r²SCAN this form's highest filled level lies 0.3 to 0.7 eV under the conduction edge. ", "The perfect film here is a lower form of the cell, to which the search for this defect led."], "O": "atom 120", "is": "the most changed O within 4 Å", "neighbours_(and_how_many_O_each_metal_has)": "Zn at 1.98 Å (5 O), In at 2.13 Å (4 O), In at 2.16 Å (6 O), In at 2.22 Å (6 O)", "from_the_defect_Å": 2.96, "in_the_perfect_film": "Zn at 2.02 Å (5 O), In at 2.15 Å (6 O), In at 2.17 Å (6 O), In at 2.20 Å (5 O)", "moved_from_there_Å": 0.13, "initial-state_shift_in_r²SCAN_eV": 0.16, "of_which_the_change_from_the_perfect_film_eV": 0.51, "absorption_in_the_perfect_film": {"cross-section_in_Mb_at_every_0.5_eV_from_528_eV": {"r²SCAN, whole hole": "0.00 0.00 0.00 0.00 0.01 0.03 0.07 0.15 0.26 0.44 0.65 0.77 0.76 0.91 1.00 0.84 0.75 0.80 0.89 0.85 0.74 0.69 0.70 0.68 0.63 0.56 0.55 0.53 0.45 0.38 0.35 0.33 0.33 0.35 0.33 0.29 0.27 0.27 0.28 0.29 0.29", "r²SCAN, half a hole": "0.00 0.00 0.00 0.01 0.03 0.07 0.12 0.19 0.29 0.48 0.64 0.65 0.68 0.91 1.03 0.88 0.85 1.03 1.07 0.93 0.87 0.88 0.89 0.87 0.81 0.79 0.77 0.67 0.55 0.46 0.44 0.44 0.46 0.43 0.38 0.34 0.32 0.32 0.33 0.32 0.34", "LAK, whole hole": "0.00 0.00 0.00 0.00 0.01 0.03 0.07 0.15 0.25 0.42 0.63 0.75 0.77 0.93 0.99 0.81 0.73 0.77 0.85 0.81 0.70 0.65 0.66 0.66 0.62 0.55 0.53 0.50 0.45 0.39 0.35 0.33 0.33 0.35 0.33 0.29 0.27 0.27 0.27 0.28 0.28"}, "peaks_in_eV_(and_Mb)": {"r²SCAN, whole hole": "534.9 (1.01), 537.1 (0.90)", "r²SCAN, half a hole": "534.9 (1.03), 536.8 (1.09)", "LAK, whole hole": "534.8 (1.00), 537.1 (0.86)"}, "edge_eV": {"r²SCAN, whole hole": 531.96, "r²SCAN, half a hole": 531.83, "LAK, whole hole": 531.99}, "mean_energy_eV": {"r²SCAN, whole hole": 538.42, "r²SCAN, half a hole": 538.66, "LAK, whole hole": 538.42}}, "absorption_with_the_defect": {"cross-section_in_Mb_at_every_0.5_eV_from_528_eV": {"r²SCAN, whole hole": "0.00 0.00 0.00 0.00 0.00 0.02 0.10 0.30 0.48 0.57 0.66 0.71 0.65 0.62 0.75 0.85 0.82 0.74 0.72 0.77 0.73 0.62 0.64 0.67 0.61 0.54 0.54 0.56 0.52 0.46 0.47 0.49 0.43 0.38 0.34 0.29 0.28 0.30 0.30 0.33 0.33", "r²SCAN, half a hole": "0.00 0.00 0.00 0.00 0.02 0.07 0.21 0.41 0.54 0.61 0.69 0.67 0.60 0.67 0.86 0.94 0.87 0.84 0.90 0.90 0.79 0.78 0.82 0.78 0.71 0.69 0.73 0.71 0.61 0.58 0.62 0.59 0.52 0.45 0.38 0.35 0.35 0.35 0.37 0.37 0.36", "LAK, whole hole": "0.00 0.00 0.00 0.00 0.00 0.02 0.12 0.31 0.47 0.55 0.64 0.69 0.63 0.62 0.74 0.84 0.79 0.71 0.70 0.74 0.69 0.59 0.61 0.63 0.58 0.53 0.52 0.54 0.51 0.46 0.46 0.47 0.43 0.37 0.34 0.29 0.28 0.29 0.30 0.33 0.33"}, "peaks_in_eV_(and_Mb)": {"r²SCAN, whole hole": "533.5 (0.71), 535.6 (0.86), 537.6 (0.77), 539.4 (0.67), 541.5 (0.56), 543.4 (0.49)", "r²SCAN, half a hole": "533.2 (0.70), 535.4 (0.94), 537.2 (0.92), 539.0 (0.82), 541.2 (0.73), 543.1 (0.62)", "LAK, whole hole": "533.4 (0.69), 535.6 (0.84), 537.6 (0.75), 539.4 (0.64), 543.4 (0.48)"}, "edge_eV": {"r²SCAN, whole hole": 531.4, "r²SCAN, half a hole": 531.11, "LAK, whole hole": 531.36}, "mean_energy_eV": {"r²SCAN, whole hole": 538.6, "r²SCAN, half a hole": 538.73, "LAK, whole hole": 538.6}}, "change_from_the_perfect_film_eV": {"edge": {"r²SCAN, whole hole": -0.57, "r²SCAN, half a hole": -0.72, "LAK, whole hole": -0.63}, "mean energy": {"r²SCAN, whole hole": 0.18, "r²SCAN, half a hole": 0.06, "LAK, whole hole": 0.18}}, "run_times": ["r²SCAN ground state, with core levels and field gradients, in VASP, 2 runs (173 to 174 atoms): 624 to 1,008 s each on 16 vCPUs (AMD EPYC, Intel Xeon).", "r²SCAN single point with a core hole, and its absorption at that density, in VASP, 2 runs (173 to 174 atoms): 2,436 to 3,049 s each on 16 vCPUs (AMD EPYC).", "r²SCAN single point with half a core hole, and its absorption at that density, in VASP, 2 runs (173 to 174 atoms): 1,827 to 3,380 s each on 16 vCPUs (Intel Xeon).", "LAK single point with a core hole, and its absorption at that density, in VASP, 2 runs (173 to 174 atoms): 1,837 to 2,538 s each on 16 vCPUs (AMD EPYC).", "LAK ground state, with core levels and field gradients, in VASP, 2 runs (173 to 174 atoms): 764 to 1,065 s each on 16 vCPUs (AMD EPYC, Intel Xeon)."]}